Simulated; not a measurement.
{"formula": "Ca3(PO4)2", "space_group": "Amm2", "property": "elastic stiffness", "method": {"name": "r²SCAN, from the stresses under small strains with the atoms relaxed, at 0 K", "program": "dft", "known_error": "In our tests of r²SCAN on semiconductors and insulators without moments, the bulk modulus was typically 6% from the measured one (167 crystals), and the shear modulus 4%, mostly too high (57)."}, "notes": ["The remaining notes are on the crystal's structure and ground state.", "The gap in r²SCAN is typically 20 to 30% too narrow, by our tests."], "caution": "Some of these results are doubtful; see the notes after them.", "structure": {"cell": {"a": 7.159, "b": 5.564, "c": 8.806}, "sites": [["Ca", "2a", 0, 0, 0], ["Ca", "4c", 0.2716, 0, 0.3161], ["P", "2a", 0, 0, 0.6576], ["P", "2b", 0.5, 0, 0.9564], ["O", "4c", 0.1726, 0, 0.5592], ["O", "4c", 0.3193, 0, 0.0534], ["O", "4d", 0, 0.2262, 0.7657], ["O", "4e", 0.5, 0.2263, 0.8559]], "relaxed_in": "r²SCAN", "starting_structure": "a calculated one from the Materials Project"}, "values": {"bulk_modulus_GPa": null, "shear_modulus_GPa": null, "young_modulus_GPa": null, "poisson_ratio": null, "elastically_stable": null, "elastic_constants_GPa": null, "density_g_per_cm3": 2.94}, "measured": ["Measured on Ca3(PO4)2 (phase not stated): density 3.14 g/cm³ (amorphous powder).", "Measured on Ca3(PO4)2 (whitlockite, R3c): density 3.14 g/cm³ (298 K).", "Measured on Ca3(PO4)2 (β (whitlockite), R3c): density 3.12 g/cm³."], "ground_state": {"method": "r²SCAN", "program": "dft", "energy_above_hull_meV_per_atom": 89, "magnetic_order": "none"}, "notes_on_the_results": {"notes": ["A strain of about 1% moves atoms by up to 0.24 Å, too far for the stresses to be taken as linear in it, so there are no reliable elastic constants. The crystal is very soft along that motion, or unstable. Atoms of the site Ca1, counting that element's sites in the structure's order, move furthest, one of them roughly along b, under the strain ε₄ = −1.5%, ε₆ = −1.5% (x along a and y in the plane of a and b).", "A linear fit to the stresses all the same gives, in GPa, C₁₁ = 145, C₁₂ = 59.1, C₁₃ = 62.7, C₂₂ = 160, C₂₃ = 39.9, C₃₃ = 153, C₄₄ = 23.8, C₅₅ = 40.2, C₆₆ = 45.5 (atoms relaxed under strains of about 1%, x along a and y in the plane of a and b). Hill's mean of those gives a bulk modulus of 86.7 GPa and a shear modulus of 39.9 GPa. These numbers may be far off, and don't count as results.", "The remaining notes are on the crystal's structure and ground state.", "The crystal's relaxation began in space group C2 with 13 atoms in the primitive cell, and ended within 0.03 Å of the higher symmetry of space group Amm2.", "The crystal lies 89 meV per atom above another structure of this formula, one from the Materials Project in space group R3.", "Another structure of this formula, a measured one (COD 9005865) in space group R-3m, lies 75 meV per atom below the crystal."]}, "run_times": {"this_property": ["r²SCAN relaxation in a fixed cell for the elastic constants, 8 runs (13 atoms, 96 k-points): from 5 s (4 steps) to 37 s (8 steps) on 16 vCPUs, summing to 3.0 min."]}}